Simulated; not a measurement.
{"series": "On the (111) face of a bixbyite oxide, a metal atom takes 2 OCH₃", "what_changes": "the compound", "about": "These values are gathered from the members' own records, and the series may have further members that aren't given here. A pair of members is compared in the methods that have both. The methods disagree on it if two put it in opposite orders, each by more than any stated margin, and it's otherwise too close to tell if one is within that margin. Signs are counted likewise. A percentage is null where the mean size is within the margin. Agreement between methods doesn't show that they're right.", "quantities": [{"quantity": "the energy to take up the last ligand from its acid, in eV", "methods_and_checks": ["A model of a step in thermal atomic layer etching. Materials and reagents are varied systematically, so this pair needn't be a known or workable etch. Each value is the energy of its equation's right side less the left, so a large positive one is a very unfavourable step. What isn't in square brackets is a gas. Each gas is the one written molecule, though some would condense or form dimers, as those of Al and Ga do strongly. Plane-wave PAW DFT, with no zero-point terms. Learned potentials proposed the structures, r²SCAN+rVV10 converged them, and any other method is a single point on those. RPBE has no dispersion term, so can put a state that dispersion binds, as it does a large adsorbed molecule, far too high. This sort missed our check against whether acetylacetone etches oxide powders continuously, a little or not at all, which tests only an order. Over 9 cases, the energy of an atom's whole removal from one flat face in r²SCAN+rVV10 put 7 of 20 like pairs (35%) in the measured order, where the mark was 75% and chance gives 50%. So these energies alone don't tell which oxides an acid etches. No other acid was tested. Split afterwards, 4 of 6 pairs of one valence were right, but only 3 of the other 14. The likely reason is that these energies lack the entropy of the gas that is used up, and so favour a metal that takes more ligands. With two or more ligands on the atom, one search alone can miss a far lower form. "], "members": [{"member": "In₂O₃", "note": "[In with 1 OCH₃, 1 H] + CH₃OH → [In with 2 OCH₃, 2 H]. With 1 OCH₃, 1 of the surface's own O has changed site. That state's energy includes this, on which the methods can differ much. With 2 OCH₃, 2 of the surface's own O have changed site. That state's energy includes this, on which the methods can differ much. By a learned potential, the surface with 2 OCH₃ on its In atom and 2 H on its O atoms is metastable by about 0.5 eV.", "r²SCAN+rVV10": -1.05, "HSE06-D3(BJ)": -0.89, "rev-vdW-DF2": -0.85, "RPBE": -0.22, "ωB97M-V": -1.06}, {"member": "Sc₂O₃", "note": "[Sc with 1 OCH₃, 1 H] + CH₃OH → [Sc with 2 OCH₃, 2 H]. With 1 OCH₃, 1 of the surface's own O has changed site. That state's energy includes this, on which the methods can differ much. With 2 OCH₃, 2 of the surface's own O have changed site. That state's energy includes this, on which the methods can differ much. By a learned potential, the surface with 2 OCH₃ on its Sc atom and 2 H on its O atoms is metastable by about 0.4 eV.", "r²SCAN+rVV10": -1.42, "HSE06-D3(BJ)": -1.35, "rev-vdW-DF2": -1.24, "RPBE": -0.6, "ωB97M-V": -1.46}, {"member": "Y₂O₃", "note": "[Y with 1 OCH₃, 1 H] + CH₃OH → [Y with 2 OCH₃, 2 H]. With 1 OCH₃, 1 of the surface's own O has changed site. That state's energy includes this, on which the methods can differ much. With 2 OCH₃, 2 of the surface's own O have changed site. That state's energy includes this, on which the methods can differ much.", "r²SCAN+rVV10": -1.77, "HSE06-D3(BJ)": -1.69, "rev-vdW-DF2": -1.6, "RPBE": -1.03, "ωB97M-V": -1.79}], "agreement": {"margin": 0.03, "all methods but RPBE": {"on_each_member's_sign": {"agree": 3, "disagree": 0}, "on_each_pair's_order": {"agree": 3, "disagree": 0}}, "all methods": {"on_each_member's_sign": {"agree": 3, "disagree": 0}, "on_each_pair's_order": {"agree": 3, "disagree": 0}}, "HSE06-D3(BJ) against r²SCAN+rVV10": {"on_each_member's_sign": {"agree": 3, "disagree": 0}, "on_each_pair's_order": {"agree": 3, "disagree": 0}, "mean_difference": 0.103, "mean_absolute_difference_as_percent_of_the_mean_size": 7.3, "mean_absolute_difference_in_changes_between_members_as_percent_of_their_mean_size": 12.5}, "rev-vdW-DF2 against r²SCAN+rVV10": {"on_each_member's_sign": {"agree": 3, "disagree": 0}, "on_each_pair's_order": {"agree": 3, "disagree": 0}, "mean_difference": 0.183, "mean_absolute_difference_as_percent_of_the_mean_size": 13.0, "mean_absolute_difference_in_changes_between_members_as_percent_of_their_mean_size": 4.2}, "ωB97M-V against r²SCAN+rVV10": {"on_each_member's_sign": {"agree": 3, "disagree": 0}, "on_each_pair's_order": {"agree": 3, "disagree": 0}, "mean_difference": -0.0233, "mean_absolute_difference_as_percent_of_the_mean_size": 1.7, "mean_absolute_difference_in_changes_between_members_as_percent_of_their_mean_size": 4.2}, "RPBE against r²SCAN+rVV10": {"on_each_member's_sign": {"agree": 3, "disagree": 0}, "on_each_pair's_order": {"agree": 3, "disagree": 0}, "mean_difference": 0.797, "mean_absolute_difference_as_percent_of_the_mean_size": 56.4, "mean_absolute_difference_in_changes_between_members_as_percent_of_their_mean_size": 12.5}}}]}